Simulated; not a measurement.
{"material": "amorphous Co₆₅B₂₅Fe₅P₅", "nominal_atomic_percent": {"B": 25.0, "Co": 65.0, "Fe": 5.0, "P": 5.0}, "how_its_cells_were_made": "The learned potential PET-OMat-S 1.0 cooled 4 melts of about 100 atoms (starting temperature 2400 to 2700 K) at 67 to 74 K/ps, with its pressure corrected to DFT's, to 45% of their starting temperature, and then to 300 K in a few ps. VASP, in r²SCAN at one k-point, with collinear spin from a ferromagnetic start, then relaxed each glass's atoms and volume at 0 K. So fast a quench leaves more disorder than a real glass has, and the composition may really crystallise or unmix.", "cell": "Number 1 of 4. One cell's values scatter about the glass's.", "atoms_in_the_cell": {"B": 25, "Co": 64, "Fe": 5, "P": 5}, "structure": {"method": "A learned potential's quench, relaxed in r²SCAN by VASP.", "cubic_cell_side_angstrom": 9.778, "positions_angstrom": {"B": [[4.65, 7.64, 3.2], [2.01, 3.58, 6.9], [2.37, 6.96, 4.98], [3.58, 3.75, 4.35], [8.69, 2.91, 9.47], [2.66, 1.15, 9.1], [5.89, 7.0, 4.5], [4.88, 3.47, 8.06], [9.26, 5.67, 0.35], [1.76, 6.17, 3.52], [3.35, 7.77, 8.61], [6.0, 3.11, 1.18], [7.71, 8.36, 7.94], [8.73, 0.33, 7.68], [6.55, 0.37, 2.59], [7.1, 8.88, 9.57], [9.53, 2.0, 0.94], [4.45, 7.07, 7.21], [4.05, 7.37, 0.32], [9.58, 7.4, 0.94], [1.7, 5.22, 7.54], [0.12, 8.84, 4.87], [5.64, 6.2, 0.44], [0.63, 2.5, 6.97], [5.51, 1.82, 2.25]], "Co": [[9.56, 8.48, 6.92], [4.59, 1.47, 8.24], [6.55, 2.76, 9.06], [5.89, 1.73, 4.19], [6.0, 5.87, 2.71], [8.47, 6.05, 2.18], [7.34, 3.89, 2.97], [0.21, 7.83, 3.02], [0.4, 6.62, 8.5], [0.79, 4.2, 9.21], [5.67, 8.0, 1.44], [3.92, 2.97, 6.18], [0.66, 1.43, 8.8], [5.7, 5.92, 6.12], [3.11, 2.02, 3.17], [6.02, 0.59, 0.6], [2.43, 6.97, 7.01], [3.85, 9.41, 0.02], [0.17, 2.28, 3.09], [7.72, 6.96, 9.59], [5.73, 4.08, 4.75], [1.76, 9.09, 8.27], [8.21, 0.97, 9.58], [7.08, 4.73, 0.74], [3.97, 9.18, 7.25], [0.3, 0.19, 1.49], [4.73, 4.38, 0.14], [1.12, 5.92, 1.54], [3.84, 5.03, 7.37], [5.54, 7.81, 8.77], [6.03, 9.01, 4.14], [2.36, 1.32, 6.98], [6.23, 8.21, 6.46], [0.01, 4.39, 6.56], [2.2, 4.23, 3.0], [2.86, 3.13, 8.68], [8.05, 6.56, 7.0], [2.67, 5.95, 9.29], [1.91, 8.88, 5.78], [8.48, 2.34, 7.48], [7.66, 1.91, 1.9], [6.23, 2.57, 6.62], [3.97, 5.78, 4.09], [8.39, 2.84, 4.92], [6.12, 5.36, 8.29], [8.14, 8.01, 5.03], [4.73, 3.74, 2.63], [7.72, 5.67, 4.62], [6.6, 0.31, 8.0], [1.86, 8.0, 0.72], [4.48, 0.08, 2.52], [2.69, 8.02, 3.3], [1.7, 2.32, 1.1], [0.35, 6.66, 5.45], [2.17, 4.97, 5.41], [7.64, 0.55, 5.81], [9.32, 3.91, 1.43], [3.73, 6.15, 1.78], [4.12, 2.03, 0.78], [8.03, 8.85, 1.53], [1.33, 0.28, 3.74], [4.15, 7.82, 5.29], [0.16, 0.9, 5.89], [9.43, 8.8, 9.26]], "Fe": [[1.62, 2.62, 4.97], [8.58, 0.35, 3.64], [3.52, 0.45, 4.83], [0.02, 4.75, 3.83], [8.37, 4.69, 8.54]], "P": [[2.72, 4.22, 0.92], [2.49, 0.22, 1.72], [7.36, 7.59, 3.12], [5.42, 0.57, 6.08], [7.48, 4.39, 6.43]]}}, "density": {"method": "The volume that VASP's r²SCAN gave after the learned potential's quench.", "known_error": "Against 31 measured amorphous metals it was 3% high on average, and its root-mean-square error in a change was 9%.", "g_per_cm3": 7.95}}